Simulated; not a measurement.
{"formula": "NbCoNiZn", "space_group": "F-43m", "property": "magnetic moments under pressure", "method": {"name": "r²SCAN, from cells of slightly less and more volume with the shape and atoms relaxed, at 0 K", "program": "dft", "known_error": "In our tests of r²SCAN on three strongly magnetic metals, the net moment's fall with pressure was within 12% of the measured one in two of them, but three times too small in YFe₂, and in 29 crystals whose d ln m/d ln V was 1 or more, another meta-GGA found no magnetic order in half, and typically differed by a factor of two in the rest."}, "notes": ["The remaining notes are on the crystal's structure and ground state.", "r²SCAN puts the magnetic metals Cr, Fe and Co too low in energy beside many of their compounds, so one that has been made can seem unstable, most of all where that element is among its competing phases.", "r²SCAN can give a metal moments that are too large, or that the real one lacks, and can choose the wrong order."], "caution": "The crystal's structure or ground state is in some doubt; see the notes after the results.", "structure": {"cell": {"a": 5.93}, "sites": [["Nb", "4a", 0, 0, 0], ["Co", "4c", 0.25, 0.25, 0.25], ["Ni", "4d", 0.75, 0.75, 0.75], ["Zn", "4b", 0.5, 0.5, 0.5]], "relaxed_in": "r²SCAN", "starting_structure": "a calculated one from the Alexandria database"}, "values": {"log_moment_slope_with_log_volume": 0.39, "hydrostatic_bulk_modulus_GPa": 189}, "ground_state": {"method": "r²SCAN", "program": "dft", "energy_above_hull_meV_per_atom": 5, "magnetic_order": "ferromagnetic"}, "notes_on_the_results": {"notes": ["With 2% less and more volume (steps of 0.02 in ln V), and the shape and atoms relaxed, in the same magnetic order, the pressure changes by +3.95 and −3.60 GPa, which is a bulk modulus of 189 GPa.", "The integral of the spin density's size, which is 0.57 μB per atom, changes by −0.74% when squeezed and by +0.82% when stretched, so d ln m/d ln V is 0.39. The net moment doesn't change.", "The remaining notes are on the crystal's structure and ground state.", "The crystal's relaxation moved far from the starting structure.", "The crystal's relaxation began in space group I-4m2 with 4 atoms in the primitive cell, and ended within 0.03 Å of the higher symmetry of space group F-43m."]}, "run_times": {"this_property": ["r²SCAN relaxation in a fixed cell, 3 runs (4 atoms, 16×16×16 k-mesh, spin-polarised, 1 step): 10 to 15 s each on 16 vCPUs (Intel Xeon), summing to 35 s."]}}